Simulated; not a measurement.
{"formula": "MgCr7(SO4)12", "space_group": "P1", "property": "orbital make-up of the electronic states", "method": {"name": "r²SCAN+U (U = 1 eV on Cr), with Löwdin's projections of the states", "program": "our DFT code", "known_error": "In our tests on eleven compounds of Cr to Ni, VASP's U, which acts on other orbitals than our DFT code's, gave the d states 1 to 9 points more of the valence edge, in one made the lowest empty state another band's, and moved the d states' centre up by up to 0.4 eV and the anion's p down by up to 0.6 in the five where those were compared, while another choice of orbitals often changes a share by 10 to 60% of itself."}, "notes": ["Our DFT code projects the states on free atoms' orbitals, made orthogonal by Löwdin's method, and our own script averages over energy, so counts and shares are approximate.", "A shell's centre is the mean energy of the middle 80% of its filled states, over all its element's atoms, and its marks are the means around their 10% and 90% points. Its count includes its share of the bonds, so a formally empty shell has one too.", "What a shell has below the lowest energy that is counted, as in the 2s bands of N, O and F, is left out, so its count can be short.", "Energies are from the Fermi level, and states are counted down to −12 eV. A shell may have gaps between its marks, so its centre is a mean and needn't be a level. Weight in a distant band can pull a mark far out, and the centre too.", "The U lowers the filled states of the shell that it acts on and raises the empty ones, so these figures depend on its size.", "Densities of states are of both spins, and are converged to about 5%, except beside narrow peaks and in dips. Those at the Fermi level are averaged over about 0.1 eV, so beside a steep edge they take in its tail.", "The rest of the states lies in shells that aren't named, such as most elements' outer s, or in no orbital, as between the atoms. Most metals' empty p shells aren't projected on, so their neighbours' counts and shares take in part of that weight.", "The remaining notes are on the crystal's structure and ground state.", "r²SCAN+U can choose the wrong magnetic order, or give one to a crystal that really has none."], "caution": "The crystal's structure or ground state is in some doubt; see the notes after the results.", "values": {"filled_shells": {"Cr 3d": {"electrons_per_atom": 4.0, "centre_eV": -2.54, "lower_mark_eV": -6.9, "upper_mark_eV": -0.3}, "S 3p": {"electrons_per_atom": 1.2, "centre_eV": -6.85, "lower_mark_eV": -7.9, "upper_mark_eV": -3.4}, "O 2p": {"electrons_per_atom": 4.9, "centre_eV": -3.58, "lower_mark_eV": -7.9, "upper_mark_eV": -0.9}}, "states_at_the_fermi_level_per_eV_per_atom": 0.22, "mean_states_per_eV_per_atom_in_ranges_from_the_fermi_level": {"−1.5 to 0 eV": 0.66, "−0.3 to 0 eV": 0.34, "0 to 0.3 eV": 0.047, "0 to 1.5 eV": 0.009}, "shares_at_the_fermi_level_percent": {"O 2p": 55, "Cr 3d": 42, "the rest": 3}, "states_at_the_fermi_level_per_eV_per_atom_of_its_element": {"Cr 3d": 0.88, "S 3p": 0.004, "O 2p": 0.17}}, "structure": {"cell": {"a": 8.135, "b": 8.753, "c": 14.089, "alpha": 74.42, "beta": 89.98, "gamma": 62.32}, "sites": [["Mg", "1a", -0.0001, 0, 0.0006], ["Cr", "1a", 0.1871, 0.6219, 0.3966], ["Cr", "1a", 0.2325, 0.533, 0.7445], ["Cr", "1a", 0.4293, 0.1439, 0.1407], ["Cr", "1a", 0.4942, 0.0094, 0.4981], ["Cr", "1a", 0.6926, 0.6178, 0.8968], ["Cr", "1a", 0.7347, 0.5315, 0.2446], ["Cr", "1a", 0.9264, 0.1437, 0.6445], ["S", "1a", 0.0456, 0.3278, 0.4476], ["S", "1a", 0.3763, 0.8246, 0.6953], ["S", "1a", 0.4431, 0.8243, 0.3405], ["S", "1a", 0.4482, 0.8202, 0.0504], ["S", "1a", 0.4775, 0.3292, 0.2993], ["S", "1a", 0.4808, 0.3297, 0.589], ["S", "1a", 0.5448, 0.3292, 0.9452], ["S", "1a", 0.8793, 0.8217, 0.1985], ["S", "1a", 0.9403, 0.8256, 0.5515], ["S", "1a", 0.9419, 0.8213, 0.8412], ["S", "1a", 0.9798, 0.3275, 0.7996], ["S", "1a", 0.9845, 0.3267, 0.0906], ["O", "1a", 0.0016, 0.6828, 0.649], ["O", "1a", 0.0164, 0.8355, 0.137], ["O", "1a", 0.0134, 0.157, 0.0798], ["O", "1a", 0.035, 0.1575, 0.8754], ["O", "1a", 0.0832, 0.7772, 0.485], ["O", "1a", 0.0836, 0.4675, 0.4668], ["O", "1a", 0.1222, 0.3846, 0.8106], ["O", "1a", 0.1315, 0.6838, 0.8296], ["O", "1a", 0.1593, 0.3103, 0.1338], ["O", "1a", 0.2014, 0.9977, 0.6733], ["O", "1a", 0.219, 0.1533, 0.4694], ["O", "1a", 0.2786, 0.8362, 0.0067], ["O", "1a", 0.2909, 0.4714, 0.308], ["O", "1a", 0.2945, 0.7777, 0.3272], ["O", "1a", 0.3371, 0.3798, 0.655], ["O", "1a", 0.3394, 0.6838, 0.6757], ["O", "1a", 0.3948, 0.9959, 0.264], ["O", "1a", 0.4087, 0.3121, 0.011], ["O", "1a", 0.4156, 0.9938, 0.0631], ["O", "1a", 0.421, 0.4717, 0.4914], ["O", "1a", 0.4552, 0.8449, 0.44], ["O", "1a", 0.4557, 0.7738, 0.7994], ["O", "1a", 0.4626, 0.3825, 0.84], ["O", "1a", 0.4671, 0.309, 0.1997], ["O", "1a", 0.5088, 0.8451, 0.6288], ["O", "1a", 0.508, 0.681, 0.1509], ["O", "1a", 0.5137, 0.1564, 0.577], ["O", "1a", 0.5292, 0.1556, 0.3753], ["O", "1a", 0.5766, 0.4746, 0.9629], ["O", "1a", 0.5981, 0.7683, 0.9874], ["O", "1a", 0.6247, 0.3778, 0.3132], ["O", "1a", 0.6299, 0.6794, 0.3335], ["O", "1a", 0.6556, 0.3092, 0.6339], ["O", "1a", 0.7037, 0.9962, 0.1739], ["O", "1a", 0.7175, 0.1605, 0.9657], ["O", "1a", 0.7653, 0.8452, 0.5074], ["O", "1a", 0.7912, 0.4703, 0.808], ["O", "1a", 0.7989, 0.7688, 0.8229], ["O", "1a", 0.8392, 0.6816, 0.1792], ["O", "1a", 0.8407, 0.3815, 0.1574], ["O", "1a", 0.8885, 0.9965, 0.7652], ["O", "1a", 0.9064, 0.9987, 0.5641], ["O", "1a", 0.9113, 0.308, 0.5127], ["O", "1a", 0.9217, 0.4706, 0.9926], ["O", "1a", 0.9472, 0.7724, 0.3055], ["O", "1a", 0.9525, 0.8358, 0.9402], ["O", "1a", 0.9653, 0.3117, 0.6986], ["O", "1a", 0.9675, 0.3794, 0.3427]], "relaxed_in": "r²SCAN+U (U = 1 eV on Cr)", "starting_structure": "a calculated one from the Alexandria database"}, "ground_state": {"method": "r²SCAN+U", "program": "our DFT code", "energy_above_hull_meV_per_atom": 8, "magnetic_order": "ferromagnetic", "kind_of_order_is_decided_in_this_method": false}, "notes_on_the_results": {"notes": ["Within 1.5 eV of the Fermi level the density of states, per eV and atom and averaged over about 0.1 eV, is highest (1.01) at −1.00 eV. It stays above half of that from −1.73 to −0.58 eV, which reaches beyond those 1.5 eV. Within 1.5 eV of the Fermi level it is lowest (0.000) at the upper end of that range.", "The remaining notes are on the crystal's structure and ground state.", "The magnetic order is undecided, since the lowest states are too close to rank with confidence.", "The electrons with a U may settle in several states, and this is the lowest that a search found in this cell.", "The ground state's Fermi level lies less than 0.1 eV below a gap of about 3.0 eV, with 1 hole between them for every 68 atoms. A functional without exact exchange, or a high symmetry, can spread out a carrier that the real crystal traps.", "The crystal comes out as a metal with its U, which suits insulators: a U favours moments, and an order of charges or orbitals that would open a gap can be missed."]}, "run_times": {"this_property": ["Our DFT code, r²SCAN+U single point with density of states (68 atoms, 75 k-points, 405-point k-mesh for the density of states, spin-polarised): 64 min on 16 vCPUs (AMD EPYC)."]}}